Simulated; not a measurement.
{"formula": "Ti4GeSi7", "space_group": "I2_12_12_1", "property": "dilute substitutional solute", "of": {"solute": "Ru"}, "method": {"name": "r²SCAN supercell, relaxed in a fixed cell and corrected for its strain", "program": "dft", "known_error": "In pure non-magnetic metals, plain r²SCAN missed 22 measured heats of solution by 0.13 eV on average and up to 0.5, 32 changes of volume by 0.6 Å³ and up to 3.8, with transition metals' the worst, and 18 bindings with a vacancy by 0.07 eV and up to 0.2, and all three heats at saturation were 0.3 to 0.7 eV too high; no compound was checked."}, "notes": ["No site between the atoms was calculated. Each relaxation kept its starting symmetry, so a lower form with less would have been missed. Zero-point motion and the entropy of vibrations are left out.", "An element's sites are numbered in the order in which the structure lists them."], "values": {"replaces": "Ti", "site": ["Ti", "4a", 0.2494, 0, 0.25], "heat_of_solution_from_its_element_eV": -1.04, "chemical_potential_of_the_replaced_atom_for_that_heat_from_its_element_eV": -1.54, "heat_of_solution_at_saturation_eV": 0.56, "change_of_volume_Å3_per_solute_atom": -5.7}, "structure": {"cell": {"a": 8.28, "b": 8.553, "c": 9.618}, "sites": [["Ti", "4a", 0.2494, 0, 0.25], ["Ti", "4b", 0.25, 0.5006, 0], ["Ti", "4c", 0, 0.25, 0.3747], ["Ti", "4c", 0, 0.25, 0.8766], ["Ge", "4a", 0.5862, 0, 0.25], ["Si", "4a", 0.9164, 0, 0.25], ["Si", "8d", 0.0894, 0.0015, 0.0031], ["Si", "8d", 0.1624, 0.2509, 0.1257], ["Si", "8d", 0.1633, 0.2461, 0.6218]], "relaxed_in": "r²SCAN", "starting_structure": "an ordered model of a disordered alloy, made by putting other elements into a structure from the Materials Project or the Crystallography Open Database and relaxing it with the learned potential PET-OMat"}, "ground_state": {"method": "r²SCAN", "program": "dft", "energy_above_hull_meV_per_atom": 45, "magnetic_order": "none"}, "notes_on_the_results": {"notes": ["One atom of Ru took the place of one of Ti or Ge or Si in a supercell of 96 atoms that repeats every 11.9 Å, and the atoms were relaxed in the fixed cell. Each of nine unlike sites was calculated.", "Its heat of solution on Ti1 is −1.04 eV, counted from hcp Ru (space group P6_3/mmc), so dissolving it gives off heat. That is for the growth of the host that favours the solute most, with a chemical potential, counted from the element at 0 K, of −1.54 eV for Ti, in equilibrium with elemental Ge and solid TiSi₂ from the Materials Project. It would be −1.01 eV on Ti2, −0.99 eV on Ti4, −0.97 eV on Ti3, 0.99 eV on Ge, 1.17 eV on Si2, 1.18 eV on Si3, 1.18 eV on Si1 and 1.23 eV on Si4, in the growth that favours each. At saturation the heat on Ti1 is 0.56 eV, with chemical potentials, counted from the elements at 0 K, of −1.60 eV for Ru and −1.54 eV for Ti, in equilibrium with elemental Ge, solid TiSi from the Materials Project and solid RuSi₂ from the Materials Project. The higher that is, the less dissolves. The host lies 45 meV per atom above its competing phases, which set the chemical potentials. Its own atoms' are on average that much higher, and one element's may be several times that, which would shift the heats.", "Relaxing moves the nearest atoms: 9 Si by 0.01 Å outwards on average; 1 Ge by 0.02 Å outwards. By the cell's stress and the host's bulk modulus, each atom of Ru would shrink the crystal by 5.7 Å³, or 40% of a mean atom's volume. The Ru has next to no moment."]}, "run_times": {"this_property": ["Choice of a supercell: 1 s on 16 vCPUs (AMD EPYC).", "r²SCAN single point (24 atoms, 500 k-points): 2.1 min on 4 vCPUs (Intel Xeon 6975P-C).", "r²SCAN single point, 2 runs (24 atoms, 500 k-points): 4 s each on one H100 GPU.", "r²SCAN single point, 18 runs (96 atoms): from 2.0 min (16 k-points, spin-polarised) to 9.1 min (5×5×5 k-mesh) on 16 vCPUs, summing to 90 min.", "r²SCAN relaxation in a fixed cell, 18 runs (96 atoms, 16 k-points): from 69 s (4 steps) to 3.2 min (8 steps) on 16 vCPUs (AMD EPYC), summing to 33 min.", "Together these used 33 vCPU-hours and 8 s of an H100.", "Its runs, timed or not, include those on the perfect crystal, but not any shared ones behind its elements' energies and its competing phases."]}}